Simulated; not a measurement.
{"material": "Rh(111) on TiSi(110) (FeB structure)", "family": "metal films on ceramics with which they would react", "design": {"metal": "Rh(111)", "substrate": "TiSi(110)"}, "interface": "Rh(111) on TiSi(110) (FeB structure)", "metal_structure": "fcc", "model": "A clean film on a clean face, at 0 K. It is strained to a common cell with at least six of its atoms to a layer, and never to a smaller one or a multiple of that, even where the two lattices match, so it usually meets the face at many different sites. The work of adhesion is the work to part them, or twice the metal's surface energy if that is less. The contact angle follows from it by the Young–Dupré equation.", "method": "r²SCAN+rVV10 with PAW at 450 eV, in the DFT code. The learned potential PET-MAD searched for the face's reconstruction and the film's placing, and DFT relaxed the lowest that it found, with the ceramic's lower half held and the film's outer layers rigid. There is no dipole correction. Each material's crystal and surface energy, and an insulator's band edges, were calculated once beforehand, and aren't among this design's timed runs.", "check_against_measurements": {"summary": "This method failed its check. On 45 pairs that would react, changes in the work of adhesion were 1.3 J/m² from those of liquid drops, mostly read at second hand, where 0.45 was allowed and predicting none gives 0.94. Under half of the large changes had the right sign. The drops' works were divided by 0.78, for temperature. A real drop lies on the products of its reaction, while this film lies on the unreacted crystal. The angle was not scored, and the height and any barrier are unchecked.", "properties": {}}, "known_limit": "The work to part is the strained film's, while the metal's surface energy is the unstrained one. The contact angle, the cap on the work of adhesion and any interface energy therefore mix the two, and may be biased where the strain changes the film's area by over 5%, as it does in this cell. The size of that bias wasn't calculated.", "work_of_adhesion_J_per_m2": 4.51, "work_to_part_J_per_m2": 4.51, "work_to_part_before_sides_relax_J_per_m2": 5.64, "work_to_part_by_PET_MAD_J_per_m2": 4.02, "contact_angle_degrees": 46, "metal_surface_energy_J_per_m2": 2.67, "ceramic_surface_energy_mean_of_both_faces_J_per_m2": 2.13, "first_layer_above_highest_ceramic_atom_angstrom": 1.5, "first_layer_to_nearest_ceramic_atom": {"Rh–Ti": {"least_angstrom": 2.3, "mean_angstrom": 2.62}, "Rh–Si": {"least_angstrom": 2.23, "mean_angstrom": 2.42}}, "in_the_top_angstrom_of_a_cell_of_the_bare_face": "2 Ti and 2 Si", "area_angstrom2": 111.1, "film_principal_strains": [0.0553, -0.0032], "angle_as_laid_between_film_shortest_in_plane_bond_and_face_shortest_repeat_degrees": 9.4, "k_mesh": [4, 2, 1], "crystals": ["TiSi is indexed in Pnma, with a = 6.490 Å, b = 3.627 Å, c = 4.982 Å, as DFT relaxed it. It started from the Materials Project's entry mp-7092, which PET-MAD relaxed first."], "structure_relaxed_by_PET_MAD": {"cell_angstrom": [[-7.435, 0.0, 0.0], [0.0, -14.945, 0.0], [0.0, 0.0, 27.672]], "elements": ["Ti", "Ti", "Ti", "Si", "Si", "Si", "Si", "Si", "Si", "Ti", "Ti", "Ti", "Ti", "Ti", "Ti", "Si", "Si", "Si", "Si", "Si", "Si", "Ti", "Ti", "Ti", "Ti", "Ti", "Ti", "Si", "Si", "Si", "Si", "Si", "Si", "Ti", "Ti", "Ti", "Ti", "Ti", "Ti", "Si", "Si", "Si", "Si", "Si", "Si", "Ti", "Ti", "Ti", "Ti", "Ti", "Ti", "Si", "Si", "Si", "Si", "Si", "Si", "Ti", "Ti", "Ti", "Ti", "Ti", "Ti", "Si", "Si", "Si", "Si", "Si", "Si", "Ti", "Ti", "Ti", "Rh", "Rh", "Rh", "Rh", "Rh", "Rh", "Rh", "Rh", "Rh", "Rh", "Rh", "Rh", "Rh", "Rh", "Rh", "Rh", "Rh", "Rh", "Rh", "Rh", "Rh", "Rh", "Rh", "Rh", "Rh", "Rh", "Rh", "Rh", "Rh", "Rh", "Rh", "Rh", "Rh", "Rh", "Rh", "Rh", "Rh", "Rh", "Rh", "Rh", "Rh", "Rh", "Rh", "Rh", "Rh", "Rh", "Rh", "Rh", "Rh", "Rh", "Rh", "Rh", "Rh", "Rh", "Rh", "Rh", "Rh", "Rh", "Rh", "Rh", "Rh", "Rh", "Rh", "Rh", "Rh", "Rh", "Rh", "Rh"], "positions_angstrom": [[-4.183, -9.427, 5.5], [-4.183, -4.445, 5.5], [-4.183, -14.408, 5.5], [-3.343, -6.93, 5.557], [-3.343, -1.948, 5.557], [-3.343, -11.912, 5.557], [-6.635, -9.221, 5.789], [-6.635, -4.239, 5.789], [-6.635, -14.203, 5.789], [-5.826, -6.839, 6.436], [-5.826, -1.857, 6.436], [-5.826, -11.821, 6.436], [-1.314, -8.086, 6.877], [-1.314, -3.104, 6.877], [-1.314, -13.067, 6.877], [-0.588, -5.654, 7.066], [-0.588, -0.672, 7.066], [-0.588, -10.636, 7.066], [-3.753, -8.139, 7.554], [-3.753, -3.157, 7.554], [-3.753, -13.12, 7.554], [-3.01, -5.592, 7.901], [-3.01, -0.61, 7.901], [-3.01, -10.574, 7.901], [-5.887, -9.319, 8.375], [-5.887, -4.337, 8.375], [-5.887, -14.3, 8.375], [-5.128, -6.729, 8.849], [-5.128, -1.748, 8.849], [-5.128, -11.711, 8.849], [-0.9, -9.242, 9.093], [-0.9, -4.26, 9.093], [-0.9, -14.224, 9.093], [-0.153, -6.833, 9.51], [-0.153, -1.851, 9.51], [-0.153, -11.814, 9.51], [-2.963, -8.095, 10.086], [-3.004, -3.074, 9.986], [-2.995, -13.083, 10.105], [-2.282, -5.648, 10.367], [-2.283, -0.664, 10.51], [-2.244, -10.637, 10.499], [-5.399, -8.237, 10.669], [-5.45, -3.212, 10.688], [-5.464, -13.204, 10.676], [-4.671, -5.606, 11.212], [-4.747, -0.638, 11.214], [-4.665, -10.597, 11.228], [-0.106, -9.343, 11.487], [-0.135, -4.378, 11.452], [-0.189, -14.321, 11.528], [-6.823, -6.839, 11.872], [-7.002, -1.871, 11.889], [-6.883, -11.805, 11.931], [-2.395, -9.154, 12.609], [-2.6, -4.151, 12.237], [-2.533, -14.223, 12.663], [-1.76, -6.64, 12.64], [-2.068, -1.807, 12.971], [-1.831, -11.749, 12.922], [-4.655, -7.984, 13.197], [-4.963, -3.119, 13.264], [-4.743, -12.974, 13.155], [-3.668, -5.461, 13.823], [-4.337, -0.588, 13.784], [-3.951, -10.514, 13.819], [-7.513, -8.202, 13.855], [-8.031, -3.878, 13.895], [-7.27, -13.334, 13.896], [-6.286, -5.695, 13.904], [-6.98, -0.917, 14.092], [-6.502, -10.577, 14.01], [-5.601, -16.817, 15.661], [-10.566, -15.86, 15.665], [-8.247, -14.731, 15.705], [-6.424, -19.23, 15.729], [-11.064, -18.536, 15.395], [-8.551, -17.457, 15.6], [-6.951, -21.966, 15.794], [-4.402, -21.285, 15.733], [-9.093, -20.356, 15.39], [-7.557, -24.438, 15.822], [-4.848, -23.899, 15.525], [-9.752, -22.915, 14.938], [-7.867, -27.048, 15.658], [-5.037, -26.573, 15.643], [-9.949, -25.515, 15.622], [-5.495, -29.099, 15.447], [-10.347, -28.15, 15.089], [-7.51, -16.402, 17.823], [-4.916, -15.538, 17.857], [-9.801, -14.653, 17.886], [-8.061, -19.047, 17.842], [-5.335, -18.19, 17.902], [-10.176, -17.332, 17.844], [-8.509, -21.685, 17.837], [-5.841, -20.783, 17.91], [-10.63, -19.97, 17.808], [-9.003, -24.339, 17.916], [-6.236, -23.452, 17.884], [-11.045, -22.622, 17.839], [-9.377, -26.991, 17.842], [-6.675, -26.08, 17.844], [-4.09, -25.249, 17.85], [-7.123, -28.697, 17.847], [-4.507, -27.897, 17.856], [-9.154, -16.125, 19.985], [-6.53, -15.246, 19.985], [-3.905, -14.367, 19.985], [-9.591, -18.762, 19.985], [-6.967, -17.883, 19.985], [-4.343, -17.004, 19.985], [-10.028, -21.4, 19.985], [-7.404, -20.521, 19.985], [-4.78, -19.642, 19.985], [-10.466, -24.037, 19.985], [-7.842, -23.158, 19.985], [-5.217, -22.279, 19.985], [-10.903, -26.675, 19.985], [-8.279, -25.796, 19.985], [-5.655, -24.916, 19.985], [-8.716, -28.433, 19.985], [-6.092, -27.554, 19.985], [-5.946, -16.711, 22.172], [-10.757, -15.832, 22.172], [-8.133, -14.953, 22.172], [-6.384, -19.349, 22.172], [-11.195, -18.47, 22.172], [-8.57, -17.59, 22.172], [-6.821, -21.986, 22.172], [-4.197, -21.107, 22.172], [-9.008, -20.228, 22.172], [-7.258, -24.623, 22.172], [-4.634, -23.744, 22.172], [-9.445, -22.865, 22.172], [-7.696, -27.261, 22.172], [-5.072, -26.382, 22.172], [-9.883, -25.503, 22.172], [-5.509, -29.019, 22.172], [-10.32, -28.14, 22.172]]}, "structure_relaxed_by_DFT": {"cell_angstrom": [[-7.435, 0.0, 0.0], [0.0, -14.945, 0.0], [0.0, 0.0, 27.672]], "elements": ["Ti", "Ti", "Ti", "Si", "Si", "Si", "Si", "Si", "Si", "Ti", "Ti", "Ti", "Ti", "Ti", "Ti", "Si", "Si", "Si", "Si", "Si", "Si", "Ti", "Ti", "Ti", "Ti", "Ti", "Ti", "Si", "Si", "Si", "Si", "Si", "Si", "Ti", "Ti", "Ti", "Ti", "Ti", "Ti", "Si", "Si", "Si", "Si", "Si", "Si", "Ti", "Ti", "Ti", "Ti", "Ti", "Ti", "Si", "Si", "Si", "Si", "Si", "Si", "Ti", "Ti", "Ti", "Ti", "Ti", "Ti", "Si", "Si", "Si", "Si", "Si", "Si", "Ti", "Ti", "Ti", "Rh", "Rh", "Rh", "Rh", "Rh", "Rh", "Rh", "Rh", "Rh", "Rh", "Rh", "Rh", "Rh", "Rh", "Rh", "Rh", "Rh", "Rh", "Rh", "Rh", "Rh", "Rh", "Rh", "Rh", "Rh", "Rh", "Rh", "Rh", "Rh", "Rh", "Rh", "Rh", "Rh", "Rh", "Rh", "Rh", "Rh", "Rh", "Rh", "Rh", "Rh", "Rh", "Rh", "Rh", "Rh", "Rh", "Rh", "Rh", "Rh", "Rh", "Rh", "Rh", "Rh", "Rh", "Rh", "Rh", "Rh", "Rh", "Rh", "Rh", "Rh", "Rh", "Rh", "Rh", "Rh", "Rh", "Rh", "Rh"], "positions_angstrom": [[-4.183, -9.427, 5.5], [-4.183, -4.445, 5.5], [-4.183, -14.408, 5.5], [-3.343, -6.93, 5.557], [-3.343, -1.948, 5.557], [-3.343, -11.912, 5.557], [-6.635, -9.221, 5.789], [-6.635, -4.239, 5.789], [-6.635, -14.203, 5.789], [-5.826, -6.839, 6.436], [-5.826, -1.857, 6.436], [-5.826, -11.821, 6.436], [-1.314, -8.086, 6.877], [-1.314, -3.104, 6.877], [-1.314, -13.067, 6.877], [-0.588, -5.654, 7.066], [-0.588, -0.672, 7.066], [-0.588, -10.636, 7.066], [-3.753, -8.139, 7.554], [-3.753, -3.157, 7.554], [-3.753, -13.12, 7.554], [-3.01, -5.592, 7.901], [-3.01, -0.61, 7.901], [-3.01, -10.574, 7.901], [-5.887, -9.319, 8.375], [-5.887, -4.337, 8.375], [-5.887, -14.3, 8.375], [-5.128, -6.729, 8.849], [-5.128, -1.748, 8.849], [-5.128, -11.711, 8.849], [-0.9, -9.242, 9.093], [-0.9, -4.26, 9.093], [-0.9, -14.224, 9.093], [-0.153, -6.833, 9.51], [-0.153, -1.851, 9.51], [-0.153, -11.814, 9.51], [-2.965, -8.09, 10.056], [-3.015, -3.075, 9.967], [-2.99, -13.072, 10.07], [-2.277, -5.648, 10.376], [-2.282, -0.667, 10.51], [-2.242, -10.624, 10.497], [-5.389, -8.234, 10.689], [-5.47, -3.21, 10.688], [-5.463, -13.205, 10.675], [-4.686, -5.597, 11.22], [-4.765, -0.646, 11.211], [-4.687, -10.617, 11.209], [-0.101, -9.338, 11.494], [-0.146, -4.39, 11.451], [-0.196, -14.32, 11.514], [-6.835, -6.847, 11.874], [-7.04, -1.893, 11.892], [-6.899, -11.814, 11.916], [-2.393, -9.115, 12.576], [-2.623, -4.104, 12.21], [-2.568, -14.188, 12.585], [-1.782, -6.613, 12.661], [-2.116, -1.775, 13.064], [-1.845, -11.734, 12.929], [-4.64, -7.952, 13.233], [-4.944, -3.085, 13.224], [-4.769, -12.936, 13.141], [-3.701, -5.41, 13.781], [-4.385, -0.503, 13.778], [-3.943, -10.479, 13.78], [-7.553, -8.22, 13.815], [-8.056, -3.871, 13.85], [-7.285, -13.314, 13.832], [-6.296, -5.673, 13.9], [-7.017, -0.883, 14.068], [-6.498, -10.582, 13.987], [-5.677, -16.787, 15.676], [-10.636, -15.881, 15.657], [-8.26, -14.772, 15.692], [-6.484, -19.215, 15.717], [-11.19, -18.546, 15.489], [-8.626, -17.505, 15.595], [-6.954, -21.99, 15.758], [-4.36, -21.258, 15.717], [-9.114, -20.299, 15.44], [-7.488, -24.486, 15.804], [-4.79, -23.872, 15.532], [-9.645, -22.886, 15.13], [-7.883, -27.105, 15.64], [-5.013, -26.53, 15.648], [-9.95, -25.538, 15.621], [-5.537, -29.049, 15.501], [-10.36, -28.176, 15.087], [-7.518, -16.433, 17.79], [-4.942, -15.553, 17.855], [-9.808, -14.69, 17.861], [-8.062, -19.086, 17.825], [-5.335, -18.228, 17.867], [-10.198, -17.349, 17.824], [-8.501, -21.713, 17.818], [-5.854, -20.816, 17.882], [-10.647, -19.985, 17.819], [-8.997, -24.371, 17.87], [-6.229, -23.477, 17.87], [-11.058, -22.639, 17.81], [-9.379, -27.015, 17.822], [-6.681, -26.113, 17.833], [-4.108, -25.261, 17.843], [-7.126, -28.734, 17.841], [-4.523, -27.911, 17.828], [-9.154, -16.149, 19.953], [-6.53, -15.27, 19.953], [-3.906, -14.391, 19.953], [-9.592, -18.787, 19.953], [-6.968, -17.908, 19.953], [-4.343, -17.029, 19.953], [-10.029, -21.424, 19.953], [-7.405, -20.545, 19.953], [-4.781, -19.666, 19.953], [-10.466, -24.062, 19.953], [-7.842, -23.183, 19.953], [-5.218, -22.303, 19.953], [-10.904, -26.699, 19.953], [-8.28, -25.82, 19.953], [-5.655, -24.941, 19.953], [-8.717, -28.457, 19.953], [-6.093, -27.578, 19.953], [-5.947, -16.736, 22.14], [-10.758, -15.856, 22.14], [-8.134, -14.977, 22.14], [-6.384, -19.373, 22.14], [-11.195, -18.494, 22.14], [-8.571, -17.615, 22.14], [-6.822, -22.01, 22.14], [-4.198, -21.131, 22.14], [-9.009, -20.252, 22.14], [-7.259, -24.648, 22.14], [-4.635, -23.769, 22.14], [-9.446, -22.89, 22.14], [-7.696, -27.285, 22.14], [-5.072, -26.406, 22.14], [-9.883, -25.527, 22.14], [-5.51, -29.044, 22.14], [-10.321, -28.164, 22.14]]}, "notes_on_the_results": {"warnings": ["The ceramic itself would cleave for less than the work of adhesion, at 4.26 J/m².", "By PET-MAD's energies of known phases, these two would react, by 0.52 eV an atom. This is their contact before any new phase has grown."]}, "run_times": ["search of a film's placings with PET-MAD (140 atoms): 131 s on 16 vCPUs (Intel Xeon).", "r²SCAN+rVV10 relaxation of a slab, 5 runs (68 to 140 atoms): 50 to 864 s each on 16 vCPUs (AMD EPYC)."]}